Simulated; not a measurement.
{"formula": "V4CoIr4", "space_group": "I4/mmm", "property": "Mössbauer parameters", "of": {"nucleus": "193Ir"}, "method": {"name": "r²SCAN", "program": "dft", "known_error": "These runs use's own PAW data, which differ from the ground state's."}, "notes": ["Spin–orbit coupling is left out, which can move the gradients at and beside Ir. In our tests it moved some heavy elements' by next to nothing, and Bi's in Bi₂Se₃ by over half.", "The remaining notes are on the crystal's structure and ground state.", "r²SCAN puts the magnetic metals Cr, Fe and Co too low in energy beside many of their compounds, so one that has been made can seem unstable, most of all where that element is among its competing phases."], "structure": {"cell": {"a": 8.1, "c": 3.663}, "sites": [["V", "8i", 0.3196, 0, 0], ["Co", "2a", 0, 0, 0], ["Ir", "8h", 0.3363, 0.3363, 0]], "relaxed_in": "r²SCAN", "starting_structure": "a calculated one from the Alexandria database"}, "values": {"sites": {"Ir": {"isomer_shift_mm_per_s": 1.36, "quadrupole_splitting_mm_per_s": 0.64, "Vzz_1e21_V_per_m2": 4.1, "asymmetry": 0.24, "Vzz_axis": "along c"}}}, "ground_state": {"method": "r²SCAN", "program": "dft", "energy_above_hull_meV_per_atom": 122, "magnetic_order": "none"}, "notes_on_the_results": {"notes": ["The parameters are for atoms at rest. Velocities are for the γ ray of 73 keV. The splitting has the sign of eQVzz, for the ground level's tabulated quadrupole moment Q of +751 mb (Stone, IAEA, INDC(NDS)-0833, 2021).", "By Löwdin's projections in the DFT code, Ir's d orbitals hold 7.91 electrons, and dxy + dx²−y² − (dxz + dyz)/2 − dz² is −0.03, with z along the axis of Vzz. These counts move charge from anions to cations, so they compare only between sites with like neighbours, and to about 0.03 electron. A positive imbalance makes Vzz more positive, but uneven p orbitals, which aren't counted, often outweigh it.", "The isomer shift is against Ir metal, from the density at the nucleus by a straight line that is fitted to the measured shifts of 7 sites. So few sites make the known error itself unsure, and five of them are complex ions, which we calculated in salts of our own choice."]}, "run_times": {"this_property": ["r²SCAN single point with electric field gradients (9 atoms, 3,993 k-points): 2.7 min on 4 vCPUs (Intel Xeon).", "r²SCAN single point with electric field gradients on a coarser k-mesh as a check (9 atoms, 1,536 k-points): 34 s on 4 vCPUs (Intel Xeon).", "r²SCAN single point (9 atoms, 1,029 k-points): 60 s on 4 vCPUs (Intel Xeon).", "Together these used 17 vCPU-minutes."]}}